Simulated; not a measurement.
{"formula": "La6P5", "space_group": "C2/m", "property": "surface energy and work function", "of": {"face": "(1 0 -1)", "termination": "La, with La4P5 at 0.11 Å beneath it as cut"}, "method": {"name": "r²SCAN+rVV10 on a slab", "program": "dft", "known_error": "In our r²SCAN tests on four faces of Fe and Ni, work functions were 0.25 to 1.0 eV too low, and Fe's mean surface energy matched measurement; other magnets' are untested."}, "notes": ["The slab was started in the crystal's magnetic order, and no other was tried at the face.", "The surface stress is rough: in our test on one face of a metal, it went from 0.8 to 1.9 N/m with the mesh and the thickness.", "The cut breaks 9.2 La–P (2.90 to 3.03 Å) bonds per nm², for the two new faces together.", "The slab is bare and stoichiometric. A learned potential (PET-OMat) chose its cut and starting positions, from which r²SCAN+rVV10 relaxed it. A reconstruction may have been missed, and no other thickness was tried.", "The remaining notes are on the crystal's structure and ground state.", "r²SCAN+rVV10 can give a metal moments that are too large, or that the real one lacks, and can choose the wrong order."], "caution": "The crystal's structure or ground state is in some doubt; see the notes after the results.", "values": {"surface_energy_J_per_m2": 0.83, "work_function_eV": 2.83, "tensile_surface_stress_averaged_over_directions_N_per_m": 1.0, "outer_atoms_move_out_from_slab_middle_A": {"La": -0.07}}, "structure": {"cell": {"a": 7.364, "b": 12.74, "c": 7.364, "beta": 109.51}, "sites": [["La", "4i", 0.2402, 0, 0.7585], ["La", "8j", 0.2421, 0.1727, 0.2449], ["P", "2a", 0, 0, 0], ["P", "4g", 0, 0.334, 0], ["P", "4h", 0, 0.1666, 0.5]], "relaxed_in": "r²SCAN+rVV10", "starting_structure": "a calculated one from the Alexandria database", "slab": {"atoms": 44, "thickness_A": 12.0, "surface_cell": {"a": 8.5, "b": 12.74, "gamma": 90.0}}}, "ground_state": {"method": "r²SCAN+rVV10", "program": "dft", "energy_above_hull_meV_per_atom": 0, "magnetic_order": "ferromagnetic", "kind_of_order_is_decided_in_this_method": false}, "notes_on_the_results": {"notes": ["The remaining notes are on the crystal's structure and ground state.", "The magnetic order is undecided, since a rougher run with opposed spins, which are slight within the atomic spheres, ended near or below parallel spins and wasn't followed up."]}, "run_times": {"this_property": ["The learned potential PET-OMat, first guess at the structure, which DFT may not use (11 atoms): 9 s on 4 vCPUs (AMD EPYC).", "The learned potential PET-OMat, screening and relaxations of candidate slabs, 3 runs (at most 96 atoms): from 43 s (1 face) to 3.2 min (17 faces) on 16 vCPUs (AMD EPYC), summing to 4.7 min.", "r²SCAN+rVV10 relaxation in a fixed cell, 3 runs (44 atoms, spin-polarised, cell with vacuum): from 3.6 min (15 k-points, 4 steps) to 7.5 min (15 k-points, 5 steps) on 16 vCPUs (Intel Xeon), summing to 16 min.", "r²SCAN+rVV10 single point, 6 runs (spin-polarised): from 1.9 min (11 atoms, 770 k-points) to 6.9 min (44 atoms, 30 k-points, cell with vacuum) on 16 vCPUs (Intel Xeon), summing to 28 min.", "Together these used 13 vCPU-hours.", "These runs were for 3 cuts of its faces together."]}}